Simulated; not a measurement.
{"step": "C2H5* + O* → C2H4* + OH*", "face": "Ru(10-15)", "about": "Part of a network of reactions for the thermal atomic layer deposition of Ru on itself. The slab was cut from the crystal at rev-vdW-DF2's lattice (a = 2.711, c = 4.276 Å), and is 7.2 Å thick, with its lowest 50% of atoms held. It has narrow (0001) terraces, between steps of both close-packed sorts. In rev-vdW-DF2's tests of this slab with Cl, CO and an adatom, a finer k-mesh than the energies' moved an energy of adsorption by up to 0.01 eV (0.6%), a wider cell (where the site was the same) by 0.01 eV (0.6%), and more held layers by 0.13 eV (7.0%), where the percentages are of those energies' mean size.", "method": "Plane-wave PAW DFT in our DFT code. rev-vdW-DF2 made the structures and vibrations, from starts that learned potentials proposed, and r²SCAN+rVV10, optB88-vdW and RPBE are single points on those structures. optB88-vdW is close kin to rev-vdW-DF2, so their agreement shows little, and RPBE has no dispersion, so it binds large fragments too weakly. A star marks what is adsorbed. Each fragment is alone in its cell on a clean face, where a film that grows is crowded and rough. Energies are electronic, with no zero-point energy unless they say so. The slab is Ru80, with its lowest 40 atoms held, in a cell of 1.35 nm² by 25 Å, with a dipole correction. Its k-mesh is 2×2 shifted for structures and 3×3 for energies, which are extrapolated from a Gaussian smearing of 0.2 eV. Each energy had a search for lower electronic states. rev-vdW-DF2's also tested for a magnet, and the other methods have spin only where it found one. Wavenumbers are with the slab held still, so by the reduced mass the stretch of a bond to one of its atoms is too low, by up to about half where that atom is much the lighter. Reactants and products are each at their lowest found, and apart, from runs that aren't among those timed here. Atoms count as bonded within 1.22 times the sum of their covalent radii plus 0.1 Å, and hollows of different stacking aren't told apart.", "search": "The learned potential PET-MAD began 18 scans and 40 guesses with the bonds half made, and refined the lowest, which it also tried at 24 other places. Another learned potential climbed from 32 copies of the lowest tops. DFT tried 4 of the lowest paths, and a lower one may exist. Moves between sites and conformers are taken to be faster than the step. One calculator jumped between all these structures, which is the likely cause of any warning on its trajectory's energy.", "known_errors": ["Against 15 barriers of small molecules on Ru, Rh, Ir and NiAl, derived from measurements (three are those of functionals that match molecular beams, one of them RPBE), the mean absolute error was 0.41 eV (46% of the mean size) in rev-vdW-DF2, 0.50 (55%) in r²SCAN+rVV10, 0.35 (39%) in optB88-vdW and 0.16 (18%) in RPBE. On average rev-vdW-DF2 put the 7 from the gas 0.56 eV (77%) too low, the 5 splittings on the surface 0.29 eV (31%) too low and the 3 recombinations 0.28 eV (22%) too high. In rev-vdW-DF2, 29 differences between them of over 0.2 eV (0.87 on average) were 58% off, and 86% had the right sign. So rev-vdW-DF2 missed our pass mark (0.2 eV and 25%, with differences under 50% off and 85% right in sign). RPBE met it. Trends between faces are barely tested. No measured case had a halogen, a precursor or a large ligand, or was on Mo or a silicide.", "A random 162 steps were searched again on PET-MAD alone, about three times as hard and from another seed. In rev-vdW-DF2 its top was over 0.1 eV lower (about 14% of a typical barrier) in 24, and that much higher in 11. Only 10 of the lower ones were converged saddles that lead to the products, and those were at most 0.5 eV lower.", "As a test of the program alone, VASP made r²SCAN+rVV10 single points on the same structures for 1099 steps of smaller fragments without spin. Its barriers differed from our DFT code's by a mean 0.004 eV (0.6% of their mean size), and by at most 0.03."], "outcome": "The top is a saddle that was converged on DFT's forces, with a negative curvature along its mode. DFT relaxations from its two sides gave the structures before and after it. Those could stop at 0.05 eV/Å, so either may be a shelf and no true minimum.", "top_above_the_reactants_eV": {"rev-vdW-DF2": 1.36, "r²SCAN+rVV10": 1.47, "optB88-vdW": 1.37, "RPBE": 1.3, "range": "0.17 eV, 12% of their mean size (0.11 eV without RPBE)"}, "reaction_energy_eV": {"rev-vdW-DF2": -0.14, "r²SCAN+rVV10": -0.14, "optB88-vdW": -0.16, "RPBE": -0.15, "range": "0.02 eV, 14% of their mean size (0.02 eV without RPBE)", "signs": "agree"}, "rates": {"about": "By transition-state theory, at kT/h over the highest in free energy of the top and the two sides, with no tunnelling, diffusion or count of equivalent paths. Where two fragments meet, a constant is per site, and is to be multiplied by both coverages. The adsorbate's atoms vibrate harmonically on a rigid slab, with imaginary modes and those under 50 cm⁻¹ raised to that, which understates the entropy of what is loosely bound.", "°C": [200, 300, 400], "forward": {"rev-vdW-DF2_zero_point_change_to_the_top_eV": -0.12, "rev-vdW-DF2_prefactor_over_the_top_at_300_°C_per_s": "8.1e+12", "log10_rate_constant_per_s": {"rev-vdW-DF2": [-0.3, 2.1, 3.7], "r²SCAN+rVV10": [-1.5, 1.0, 2.9], "optB88-vdW": [-0.5, 1.9, 3.6], "RPBE": [0.3, 2.6, 4.2], "range": [1.8, 1.6, 1.3], "range_without_RPBE": [1.2, 1.1, 0.8]}}, "backward": {"rev-vdW-DF2_zero_point_change_to_the_top_eV": -0.14, "rev-vdW-DF2_prefactor_over_the_top_at_300_°C_per_s": "4.4e+12", "log10_rate_constant_per_s": {"rev-vdW-DF2": [-1.8, 0.7, 2.5], "r²SCAN+rVV10": [-3.1, -0.3, 1.6], "optB88-vdW": [-2.2, 0.4, 2.3], "RPBE": [-1.3, 1.2, 2.9], "range": [1.8, 1.5, 1.3], "range_without_RPBE": [1.3, 1.0, 0.9]}}}, "in_rev-vdW-DF2": {"apart": {"C2H5*": "C to 2 Ru; C to 1 Ru; H to 1 Ru", "O*": "O to 2 Ru", "C2H4*": "C to 1 Ru; C to 2 Ru", "OH*": "O to 2 Ru"}, "along_the_path": {"before": {"eV_against_the_top_on_the_structures_mesh": -1.18, "parting_C4–H7_Å": 1.19, "forming_H7–O8_Å": 3.59, "bonded": "C to 2 Ru; C to 1 Ru; H to 1 Ru; O to 2 Ru"}, "top": {"eV_against_the_top_on_the_structures_mesh": 0.0, "parting_C4–H7_Å": 1.42, "forming_H7–O8_Å": 1.35, "bonded": "C to 2 Ru; C to 1 Ru; O to 1 Ru"}, "after": {"eV_against_the_top_on_the_structures_mesh": -1.42, "parting_C4–H7_Å": 4.2, "forming_H7–O8_Å": 0.97, "bonded": "C to 2 Ru; C to 1 Ru; O to 2 Ru"}}, "at_the_top": {"bonds_to_the_slab_Å": {"C1–Ru(s)": [2.19, 2.29], "C4–Ru(s)": [2.25], "O8–Ru(s)": [1.79]}, "own_bonds_Å": {"C1–H2": 1.09, "C1–H3": 1.13, "C1–C4": 1.48, "C4–H5": 1.09, "C4–H6": 1.1}, "bader_charge_e": -0.79, "bader_charges_e": {"C1": -0.25, "H2": 0.05, "H3": 0.01, "C4": -0.23, "H5": 0.04, "H6": 0.07, "H7": 0.33, "O8": -0.81}, "work_function_eV": {"clean": 4.87, "with_it": 4.75}, "d_band_centre_of_the_bonded_atoms_when_clean_eV": -1.32, "largest_move_of_a_slab_atom_Å": 0.12, "wavenumbers_cm-1": "1478i 65 110 149 189 304 386 425 559 663 734 778 887 1022 1072 1081 1197 1316 1333 1401 2606 2956 3024 3054", "structure_Å": "C1 0.00 0.00 1.61; H2 -1.08 0.05 1.75; H3 0.51 0.97 1.90; C4 0.66 -1.17 2.21; H5 1.68 -1.02 2.59; H6 0.02 -1.69 2.94; H7 0.71 -2.48 1.66; O8 0.69 -3.83 1.69; Ru(s) 0.44 1.43 -0.12; Ru(s) 0.68 -1.27 -0.04; Ru(s) 1.06 -3.94 -0.06"}}, "run_times": ["a search for a fragment's poses with the learned potential PET-MAD (87 atoms): 166 s on 16 vCPUs (AMD EPYC).", "a search for a step's saddles with the learned potential PET-MAD (88 atoms): 2,062 s on 16 vCPUs (Intel Xeon).", "rev-vdW-DF2 search for a saddle and its ends in our DFT code, with the learned potential PET-MAD choosing the steps, 2 runs (88 atoms): 693 to 4,998 s each on 16 vCPUs (AMD EPYC, Intel Xeon).", "rev-vdW-DF2 relaxation of a slab in our DFT code (80 atoms): 45 s on 16 vCPUs (AMD EPYC).", "rev-vdW-DF2 single point on a slab in our DFT code, with a search for lower electronic states, 3 runs (80 to 88 atoms): 31 to 462 s each on 16 vCPUs (AMD EPYC).", "r²SCAN+rVV10 single point on a slab in our DFT code, with a search for lower electronic states, 2 runs (80 to 88 atoms): 170 to 583 s each on 16 vCPUs (AMD EPYC, Intel Xeon).", "optB88-vdW single point on a slab in our DFT code, with a search for lower electronic states, 2 runs (80 to 88 atoms): 45 to 104 s each on 16 vCPUs (AMD EPYC, Intel Xeon).", "RPBE single point on a slab in our DFT code, with a search for lower electronic states, 2 runs (80 to 88 atoms): 39 to 100 s each on 16 vCPUs (AMD EPYC, Intel Xeon).", "searches for saddles and their ends with a learned potential, and not DFT (88 atoms): 18 s on one shared H100.", "rev-vdW-DF2 force constants of an adsorbate by finite differences in our DFT code, 2 runs (88 atoms): 525 to 534 s each on 16 vCPUs (AMD EPYC)."]}